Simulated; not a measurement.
{"film": "NbSi2", "face": "NbSi₂(10-12)", "precursor": "NbF5", "co_reactants": ["SiH3Cl"], "about": "A calculated cycle of thermal atomic layer deposition (ALD), in growth on one face of the film itself, so it says nothing of nucleation on another material. Its values are calculated, and use a measurement only where they say so. The precursor and the process may never have been tried, and volatility wasn't calculated. * marks an adsorbed species, (g) a gas and (s) a solid. Formulas show which atoms are joined, and no multiple bonds.", "caveat": "In rev-vdW-DF2's tests of this slab with Cl, CO and an adatom, a finer k-mesh than the energies' moved an energy of adsorption by up to 0.006 eV (0.5%), a wider cell (where the site was the same) by 0.01 eV (1.0%), and more held layers by 0.03 eV (2.5%), where the percentages are of those energies' mean size.", "series": ["Thermal ALD on NbSi₂(10-12) with SiH3Cl, in which the metal's precursor changes", "Thermal ALD on NbSi₂(10-12) from NbF5, in which the co-reactant changes", "Thermal ALD from NbF5 and SiH3Cl, in which the film or its face changes"], "conditions": "NbF5 at 10 Pa for 2 s, then SiH3Cl at 100 Pa for 10 s, each followed by 5 s in vacuum. Single NbF5 units are in equilibrium with larger molecules, which are taken to land as such units with no barrier.", "method": {"slab": "The slab was cut from the crystal at rev-vdW-DF2's lattice (a = 4.810, c = 6.607 Å), and is 7.6 Å thick, with its lowest 52% of atoms held and Si outermost. In rev-vdW-DF2 it had the lowest surface energy, by only 1 to 3%, of 24 endings of 6 low-index faces that aren't polar, each in its smallest cell, at chemical potentials midway between those of the film's equilibria with its two neighbouring solids.", "dft": "Plane-wave PAW DFT in our DFT code. Each adsorbed fragment and each step was calculated alone on a slab about 11 to 14 Å wide. Learned potentials proposed poses and paths, and rev-vdW-DF2 gave the structures and the adsorbates' harmonic vibrations. r²SCAN+rVV10, optB88-vdW and RPBE are single points on those. optB88-vdW is close kin to rev-vdW-DF2, so their agreement shows little. RPBE has no dispersion, and can leave a molecule unbound on those structures, which acts as a false barrier to its landing, so its kinetics means little for bulky precursors.", "network": "The steps were listed by rule: the loss of each ligand, the scissions of small fragments, chosen transfers of H and of ligands, and the ways to volatile products. A step outside that list may be faster. A metal complex or silane that any of our cycles doses is taken only in the pose in which it lands, even where a step makes it on the face. Some have a form that is lower by 0.2 to about 2 eV, so such a step can be far too slow.", "rates": "Harmonic transition-state theory, on the adsorbates' own modes less a saddle's lowest, with those under 50 cm⁻¹ raised to that, and ideal gases with their full entropy. There's no tunnelling, and equivalent paths count once. Diffusion and a molecule's landing in its adsorbed state are assumed to have no barrier. An atom joins or leaves a solid, with no barrier, as a bare adatom. On a flat face a lone one usually lies well above the solid, so the last ligand may leave more easily at a real step or island. A metal atom can also do so with one of the face's O, as at a kink, and in a further run with one halogen. Either can give etching, which may or may not be real. Where DFT's layers of a compound film's own elements, or of Al or Zn, gather into islands, atoms also pass straight between those and the solids, which can speed etching as well as growth, though a step's values are a lone adatom's. Other atoms first have to leave theirs.", "simulation": "Our own mean-field rate equations, with 15 sites a nm² and nothing fitted to measurements, ran from the clean face for up to 100 cycles. Residues can go on building up for thousands, so even a growth that isn't marked as still changing may later fall, or stop. By-products never return, one with a metal, Si or B but no C or H leaves no faster than its vapour pressure in that functional allows (where it isn't also a reactant, and the calculated solids and 100 Pa of O2 can make it up; RPBE's is often many powers of ten above the others', and can give false etching), and the face keeps its structure. In a cycle, residues stay on top and block the face, and a solid that their chemical potentials favour is only noted. The precursor was also run by itself, on the steps that all its cycles on this face share, and once more with its metal's carbides, nitrides, oxides and phosphides free to grow and one atomic layer of the film within reach. Any carbon of its own can also become graphite, with no barrier, in a third such run, and in no other. In those three its own O, and its N except on a nitride, are crowded as its other fragments are. No other solid has a surface of its own, so the model can miss the growth of an oxide that ends a real window. The cycles ended sooner only where they repeated exactly, or were very slow to integrate. Any others are marked as still changing if their deposit varied by over 5% plus 0.005 atoms a nm² in the last 30, unless they swing. A swing's mean can depend on the time steps. The metal and each calculated compound of the film's two elements can grow, with no barrier to nucleation or to mixing, though a bare metal atom reaches a compound only through its pure solid, and one atomic layer of the earlier film can react in each cycle, or in the whole of a reactant's run by itself. Many windows rest on that depth. Si or B that nothing takes up stays adsorbed, so its dose limits itself by assumption. Bare foreign adatoms that are under 1e-20 a site name no solid, unless the face also holds islands of them, or bare carbon chains.", "crowding": "A fragment's binding weakens as in DFT's layers of it, or of one with the same two or more atoms other than H, and steeply beyond the densest, which a small cell can make too sharp for a large ligand. Any other, and NH3, is raised by the layer's spreading pressure times its van der Waals footprint, and if it's volatile by at most its binding. Any attraction in DFT's layers is left out, unless single atoms gather into islands. A gas with a calculated vapour pressure counts as volatile above 1e-4 Pa, a sharp switch that can itself start or stop the growth. Only this cycle's own layers lend their curves, so another cycle on this face may crowd the same fragment differently. A molecule that may lie on top of the layer takes almost no room, so one that evaporates slowly can pile up past a layer. A metal complex's saddle is raised as its reactants are, and any other by the mean of its two sides. There are no hydrogen bonds between unlike species, so NH3 and H2O are hindered too much. In 5678 of our rev-vdW-DF2 calculations of a fragment or a saddle in a layer of another, made after this rule was chosen, the mean rise was 0.52 eV, and 0.80 eV by this rule, whose mean error was 0.50 eV (77% of the rises' mean size). 40% of those layers were of O, CO, Cl or F, and 75% on pure metals. A full layer can jam, since a step's products need their whole size in it, which can give a false lack of growth. Growth can be very sensitive to those sizes: making one residue 7% smaller cut one cycle's a hundredfold, and giving fragments that differ only in H their own sizes, in place of one, moved some onsets by over 200 K, in several functionals alike. The model also assumes that H crowds only H, that bare metal atoms crowd only each other, that a co-reactant's own O, N, halogen, Si, B, Al or Zn species crowd only each other (but for O beside a halide or oxide precursor), and that all the rest crowd each other. In DFT's layers those groups do crowd each other. The assumption stands in for a real layer's defects and for reactions on top of it, so the groups' amounts can add up to more than a real face holds. One further run has a single group."}, "checks_against_measurements": ["This model missed our pass mark against published processes (70% of each outcome right, and temperatures within 50 K, better than guessing their median and 75% in order). So did an earlier version, whose cases guided its changes. It ran at its own doses, on flat faces, and is fitted to no case, but wasn't built blind to any. Growth counted, self-limited or not, at any temperature that the paper tried, unless one foreign solid stayed favoured. The figures are rev-vdW-DF2's. Its new cases are too few for a pass. Of 6 processes that grew the metal, it grew it in 3, but all of those are just old cases with one more dose. In 6 that grew an oxide or a nitride, it grew no metal, but nothing else either. For 7 precursors, its temperatures of decomposition were a mean 219 K from the published ones (42% of the absolute temperature; +162 K with its sign), or 120 K (23%; +40 K) if their carbon can become graphite, against 85 K for guessing their median. Many of the published ones are only upper bounds, and one is disputed. On the old cases, which are no test of the changes, it grew the metal in 19 of the 24 that did (RPBE in 4, and rev-vdW-DF2 in 2 if every adsorbate crowds every other), and wrongly in 3 of the 11 that didn't. It was off by 78 K (16%; +58 K) in 18 lowest reported temperatures of growth, against 47 K for guessing, and by 267 K (50%; +255 K) in 8 of decomposition, or 126 K (24%; +37 K) with graphite, against 86 K. Temperatures outside 50 to 650 °C count as those ends, and without graphite 9 of the 15 precursors didn't decompose below 650 °C. Most of the processes that grew the metal burn the ligands of Ru, Rh or Ir, and none confirms the model's growth from a chloride, or of a silicide or an aluminide.", "Against the tabulated enthalpies of 26 whole reactions of 12 precursors (halides, carbonyls and RuO₄), for each molecule of precursor, the mean absolute error was 1.57 eV (47% of the mean size) in rev-vdW-DF2, 1.59 (47%) in r²SCAN+rVV10, 1.94 (57%) in optB88-vdW and 1.76 (52%) in RPBE. Every one was too far uphill in every method, so the methods' spread doesn't show this error. VASP repeated three of them in all but RPBE, and was a further 0.05 to 0.36 eV uphill (2% to 13% of the error). In rev-vdW-DF2, 93 differences between them of over 0.3 eV (5.1 on average) were 15% off, and 95% had the right sign. So rev-vdW-DF2 missed our pass mark (0.5 eV and 15%). For 3 that burn two precursors' ligands, the mean absolute error was 5.53 eV (8.9% of the mean size) in rev-vdW-DF2, 4.46 (7.1%) in r²SCAN+rVV10, 5.67 (9.1%) in optB88-vdW and 4.88 (7.8%) in RPBE. So rev-vdW-DF2 missed our pass mark (the same).", "Against 15 barriers of small molecules on Ru, Rh, Ir and NiAl, derived from measurements (three are those of functionals that match molecular beams, one of them RPBE), the mean absolute error was 0.41 eV (46% of the mean size) in rev-vdW-DF2, 0.50 (55%) in r²SCAN+rVV10, 0.35 (39%) in optB88-vdW and 0.16 (18%) in RPBE. On average rev-vdW-DF2 put the 7 from the gas 0.56 eV (77%) too low, the 5 splittings on the surface 0.29 eV (31%) too low and the 3 recombinations 0.28 eV (22%) too high. In rev-vdW-DF2, 29 differences between them of over 0.2 eV (0.87 on average) were 58% off, and 86% had the right sign. So rev-vdW-DF2 missed our pass mark (0.2 eV and 25%, with differences under 50% off and 85% right in sign). RPBE met it. Trends between faces are barely tested. No measured case had a halogen, a precursor or a large ligand, or was on Mo or a silicide.", "Against 9 binding energies of H, O and small molecules on Ru, Rh and Ir, derived from measurements, the mean absolute error was 0.33 eV (29% of the mean size) in rev-vdW-DF2, 0.49 (43%) in r²SCAN+rVV10, 0.33 (29%) in optB88-vdW and 0.29 (25%) in RPBE. In rev-vdW-DF2, all of them were too strong. RPBE's error is mostly that of NH₃ and two alkanes, which it binds too weakly or not at all. In rev-vdW-DF2, 7 differences between them of over 0.2 eV (0.61 on average) were 25% off, and 100% had the right sign. So rev-vdW-DF2 missed our pass mark (0.2 eV and 25%, with differences under 50% off and 85% right in sign). Trends between faces are barely tested. No measured case had a halogen, a precursor or a large ligand, or was on Mo or a compound."], "this_network": {"fragments": 50, "steps": {"with a saddle": 64, "with no saddle on their lowest proposed path": 2, "with an estimated top": 2, "dropped, since a fragment of theirs falls apart by itself": 2}, "layers": 9}, "how_steps_are_given": "Each functional's list is the reaction energy and the barrier (electronic, in eV), and log10 of the rate constant per second at 200, 300 and 400 °C. All are for the bare face, and count from reactants that lie apart, so crowding changes them. A rate is the constant times each reactant's coverage, and a landing's is for one site at its dose's pressure. The bonds and the prefactor are rev-vdW-DF2's, and the prefactor goes with the electronic barrier at 300 °C. The lists of fastest steps rank only scissions, chosen transfers and desorption, and not additions or most other reverse steps, which may be faster.", "cycle": {"simulation": "rev-vdW-DF2's at 250 °C", "outcome": "self-limited growth; a dose converts or removes nearly all of the main solid within reach, so the amounts may depend on that assumed depth", "its last cycle's balance for each Nb atom, to two figures, without traces but with side reactions, which an endless supply of gas can make huge": "NbF5(g) + 63 SiH3Cl(g) → NbSi2(s) + 1.1 SiF4(g) + 0.061 SiHF3(g) + 31 SiH2Cl2(g) + 0.4 SiCl2(g) + 0.059 SiH2F2(g) + 0.12 SiH3F(g) + 6.9 H2(g) + 28 SiH4(g)", "route": "One closed route along that cycle's net flows, for one unit of NbSi2. Others run beside it, so its net reaction needn't be the balance.", "net": {"reaction": "NbF5(g) + 13/2 SiH3Cl(g) → NbSi2(s) + 5/4 SiF4(g) + 13/4 SiH2Cl2(g) + 13/2 H2(g)", "electronic energy, and free energy at 200, 300 and 400 °C with each gas at 1 bar, in eV": {"rev-vdW-DF2": [-4.02, -5.54, -5.82, -6.11], "r²SCAN+rVV10": [-4.24, -5.76, -6.05, -6.34], "optB88-vdW": [-3.46, -4.98, -5.26, -5.56], "RPBE": [-2.93, -4.45, -4.74, -5.03]}, "agreement": "The functionals agree on the sign at 300 °C, where they differ by up to 1.31 eV, or 24% of its mean size.", "by_other_methods": {"about": "Enthalpy at 298 K, partly from measurement. The gases and the solid's free atoms are in each method, in Gaussians, with rev-vdW-DF2's vibrations. The atoms condense by their elements' measured enthalpies of sublimation (CRC Handbook, 2000), and a compound forms from its elements in rev-vdW-DF2. It has no spin–orbit coupling, whose lowering of a heavy atom would put deposition further downhill. No rate or simulation uses it. Against the tabulated enthalpies of 12 reductions of gaseous halides and oxides by H₂, the mean absolute error was 0.46 eV (20% of the mean size) in ωB97M-V, 0.55 (23%) in ωB97M(2) and 0.35 (15%) in CCSD(T). So ωB97M-V missed our pass mark (0.5 eV and 15%). On the 26 reactions by which the slabs' methods were checked, the mean absolute error was 0.72 eV (21% of the mean size) in ωB97M-V, 0.85 (25%) in ωB97M(2) and 0.32 (9.4%) in CCSD(T). On the 3 that burn ligands, the mean absolute error was 1.68 eV (2.7% of the mean size) in ωB97M-V, 1.68 (2.7%) in ωB97M(2) and 0.32 (2.1%) in CCSD(T) (on the 1 that gave a value). No scored case had Rh or Ir.", "enthalpy_at_25_°C_eV": {"CCSD(T)": -5.67, "ωB97M-V": -5.11, "ωB97M(2)": -4.93}}}, "doses": [{"dose": "NbF5", "sum": "1.321 NbSi2(s) + NbF5(g) → 0.4643 Nb5Si3(s) + 5/4 SiF4(g)", "steps": [{"step": "NbF5(g) → NbF5*", "rev-vdW-DF2": [-0.71, 0.0, 3.8, 3.7, 3.7], "r²SCAN+rVV10": [-1.01, 0.0, 3.8, 3.7, 3.7], "optB88-vdW": [-0.78, 0.0, 3.8, 3.7, 3.7], "RPBE": [0.67, 0.67, -8.5, -7.1, -6.0]}, {"step": "NbF5* → NbF4* + F*", "rev-vdW-DF2": [-0.71, 0.01, 12.5, 12.6, 12.6], "r²SCAN+rVV10": [-0.67, 0.03, 12.4, 12.5, 12.5], "optB88-vdW": [-0.71, 0.01, 12.5, 12.5, 12.6], "RPBE": [-1.14, 0.0, 13.0, 13.0, 12.9], "bonds_at_the_saddle": "Nb–F 2.71 Å", "log10_prefactor": 12.7}, {"step": "NbF4* → NbF3* + F*", "rev-vdW-DF2": [-0.24, 0.47, 7.4, 8.2, 8.8], "r²SCAN+rVV10": [-0.5, 0.18, 10.5, 10.8, 11.0], "optB88-vdW": [-0.2, 0.45, 7.6, 8.4, 9.0], "RPBE": [0.03, 0.63, 5.6, 6.8, 7.6], "bonds_at_the_saddle": "Nb–F 3.55 Å", "log10_prefactor": 12.4}, {"step": "NbF3* → NbF2* + F*", "note": "Its lowest proposed path had no saddle. Any further barrier is the height of a pose on that path over the lowest one.", "rev-vdW-DF2": [-0.15, 0.08, 11.8, 11.9, 12.0], "r²SCAN+rVV10": [-0.22, 0.22, 10.3, 10.7, 11.0], "optB88-vdW": [-0.13, 0.12, 11.3, 11.6, 11.7], "RPBE": [-0.2, 0.01, 12.6, 12.6, 12.6], "log10_prefactor": 12.6}, {"step": "NbF2* → NbF* + F*", "rev-vdW-DF2": [-0.36, 0.47, 7.7, 8.6, 9.2], "r²SCAN+rVV10": [-0.28, 0.69, 5.4, 6.7, 7.6], "optB88-vdW": [-0.29, 0.52, 7.2, 8.2, 8.9], "RPBE": [-0.41, 0.39, 8.6, 9.3, 9.8], "bonds_at_the_saddle": "Nb–F 3.17 Å", "log10_prefactor": 12.8}, {"step": "NbF* → Nb* + F*", "rev-vdW-DF2": [0.86, 0.86, 3.1, 4.8, 6.0], "r²SCAN+rVV10": [0.6, 0.85, 3.2, 4.7, 5.8], "optB88-vdW": [0.85, 0.85, 3.2, 4.9, 6.0], "RPBE": [1.08, 1.08, 0.8, 2.9, 4.4], "bonds_at_the_saddle": "Nb–F 2.82 Å", "log10_prefactor": 12.4}, {"step": "Nb* → Nb(s)", "reaction_energy_eV": {"rev-vdW-DF2": -0.3, "r²SCAN+rVV10": 0.05, "optB88-vdW": -0.34, "RPBE": -0.16}}, {"step": "SiF4* → SiF4(g)", "times": "5/4", "rev-vdW-DF2": [0.22, 0.22, 12.9, 13.1, 13.1], "r²SCAN+rVV10": [0.26, 0.26, 12.5, 12.8, 13.0], "optB88-vdW": [0.3, 0.3, 12.1, 12.5, 12.7], "RPBE": [-0.08, 0.0, 13.0, 13.1, 13.1], "log10_prefactor": 15.0}, {"step": "SiF3* + F* → SiF4*", "times": "5/4", "rev-vdW-DF2": [0.31, 0.95, 2.0, 3.7, 5.0], "r²SCAN+rVV10": [0.27, 0.94, 2.1, 3.9, 5.1], "optB88-vdW": [0.26, 0.91, 2.4, 4.1, 5.3], "RPBE": [-0.02, 0.86, 3.0, 4.6, 5.7], "bonds_at_the_saddle": "Si–F 1.73 Å", "log10_prefactor": 12.1}, {"step": "SiF2* + F* → SiF3*", "times": "5/4", "rev-vdW-DF2": [-0.26, 0.0, 12.9, 12.9, 12.8], "r²SCAN+rVV10": [-0.26, 0.0, 12.9, 12.8, 12.7], "optB88-vdW": [-0.29, 0.0, 12.9, 12.8, 12.8], "RPBE": [-0.35, 0.0, 13.0, 13.1, 13.1], "bonds_at_the_saddle": "Si–F 2.23 Å", "log10_prefactor": 12.9}, {"step": "5/7 NbSi2(s) → 1/7 Nb5Si3(s) + Si*", "times": "13/4", "reaction_energy_eV": {"rev-vdW-DF2": 0.27, "r²SCAN+rVV10": 0.28, "optB88-vdW": 0.15, "RPBE": 0.23}}, {"step": "1/2 Nb(s) + Si* → 1/2 NbSi2(s)", "times": "2", "reaction_energy_eV": {"rev-vdW-DF2": -0.68, "r²SCAN+rVV10": -0.78, "optB88-vdW": -0.56, "RPBE": -0.66}}, {"step": "Si* + F* → SiF*", "times": "5/4", "rev-vdW-DF2": [-0.3, 0.96, 2.9, 4.7, 5.9], "r²SCAN+rVV10": [-0.28, 1.02, 2.3, 4.2, 5.5], "optB88-vdW": [-0.19, 1.04, 2.1, 4.0, 5.4], "RPBE": [-0.39, 1.03, 2.2, 4.1, 5.4], "bonds_at_the_saddle": "F–Si 2.00 Å", "log10_prefactor": 13.2}, {"step": "SiF* + F* → SiF2*", "times": "5/4", "rev-vdW-DF2": [0.26, 0.7, 5.3, 6.6, 7.6], "r²SCAN+rVV10": [0.33, 0.83, 3.9, 5.5, 6.6], "optB88-vdW": [0.16, 0.69, 5.5, 6.8, 7.7], "RPBE": [0.17, 0.77, 4.7, 6.1, 7.1], "bonds_at_the_saddle": "F–Si 1.93 Å", "log10_prefactor": 12.8}]}, {"dose": "SiH3Cl", "sum": "0.4643 Nb5Si3(s) + 13/2 SiH3Cl(g) → 2.321 NbSi2(s) + 13/4 SiH2Cl2(g) + 13/2 H2(g)", "steps": [{"step": "SiH3Cl(g) → SiH3Cl*", "times": "13/2", "rev-vdW-DF2": [-1.0, 0.0, 5.0, 5.0, 4.9], "r²SCAN+rVV10": [-1.03, 0.0, 5.0, 5.0, 4.9], "optB88-vdW": [-0.84, 0.0, 5.0, 5.0, 4.9], "RPBE": [-0.22, 0.0, 3.4, 3.1, 2.9]}, {"step": "SiH3Cl* → SiH2Cl* + H*", "times": "13/2", "rev-vdW-DF2": [-0.48, 0.02, 13.0, 13.1, 13.1], "r²SCAN+rVV10": [-0.57, 0.03, 13.0, 13.1, 13.1], "optB88-vdW": [-0.39, 0.03, 13.0, 13.1, 13.1], "RPBE": [-0.44, 0.02, 13.0, 13.1, 13.1], "bonds_at_the_saddle": "Si–H 1.93 Å", "log10_prefactor": 13.2}, {"step": "SiH2Cl* → SiHCl* + H*", "times": "13/2", "rev-vdW-DF2": [-0.38, 0.13, 12.3, 12.5, 12.7], "r²SCAN+rVV10": [-0.41, 0.16, 12.1, 12.3, 12.5], "optB88-vdW": [-0.38, 0.16, 12.1, 12.3, 12.5], "RPBE": [-0.46, 0.05, 13.0, 13.1, 13.1], "bonds_at_the_saddle": "Si–H 2.02 Å", "log10_prefactor": 13.7}, {"step": "SiHCl* → SiCl* + H*", "times": "13/4", "rev-vdW-DF2": [-0.41, 0.05, 12.8, 12.9, 12.9], "r²SCAN+rVV10": [-0.5, 0.04, 12.9, 13.0, 13.0], "optB88-vdW": [-0.42, 0.06, 12.8, 12.8, 12.9], "RPBE": [-0.32, 0.14, 11.9, 12.1, 12.3], "bonds_at_the_saddle": "Si–H 1.94 Å", "log10_prefactor": 13.3}, {"step": "SiCl* → Cl* + Si*", "times": "13/4", "rev-vdW-DF2": [-0.1, 0.69, 5.3, 6.6, 7.5], "r²SCAN+rVV10": [-0.1, 0.89, 3.1, 4.8, 5.9], "optB88-vdW": [-0.16, 0.71, 5.1, 6.4, 7.3], "RPBE": [0.0, 0.83, 3.8, 5.3, 6.4], "bonds_at_the_saddle": "Si–Cl 2.62 Å", "log10_prefactor": 12.6}, {"step": "SiHCl* + Cl* → SiHCl2*", "times": "13/4", "rev-vdW-DF2": [0.68, 0.77, 4.2, 5.6, 6.7], "r²SCAN+rVV10": [0.69, 0.85, 3.3, 4.9, 6.0], "optB88-vdW": [0.52, 0.73, 4.5, 5.9, 6.9], "RPBE": [0.63, 0.86, 3.2, 4.8, 6.0], "bonds_at_the_saddle": "Si–Cl 2.40 Å", "log10_prefactor": 12.4}, {"step": "SiHCl2* + H* → SiH2Cl2*", "times": "13/4", "rev-vdW-DF2": [0.41, 0.43, 8.6, 9.4, 10.0], "r²SCAN+rVV10": [0.52, 0.55, 7.4, 8.4, 9.2], "optB88-vdW": [0.5, 0.53, 7.6, 8.6, 9.3], "RPBE": [0.42, 0.46, 8.4, 9.3, 9.9], "bonds_at_the_saddle": "Si–H 1.95 Å", "log10_prefactor": 13.2}, {"step": "SiH2Cl2* → SiH2Cl2(g)", "times": "13/4", "rev-vdW-DF2": [0.94, 0.94, 7.1, 8.7, 9.9], "r²SCAN+rVV10": [0.94, 0.94, 7.1, 8.8, 9.9], "optB88-vdW": [0.79, 0.79, 8.7, 10.1, 11.0], "RPBE": [0.02, 0.02, 13.0, 13.1, 13.1], "log10_prefactor": 17.0}, {"step": "1/7 Nb5Si3(s) + Si* → 5/7 NbSi2(s)", "times": "13/4", "reaction_energy_eV": {"rev-vdW-DF2": -0.27, "r²SCAN+rVV10": -0.28, "optB88-vdW": -0.15, "RPBE": -0.23}}, {"step": "2 H* → H2*", "times": "13/2", "note": "Its top is the highest of several saddles.", "rev-vdW-DF2": [0.68, 1.35, -0.7, 1.9, 3.7], "r²SCAN+rVV10": [0.78, 1.51, -2.5, 0.4, 2.5], "optB88-vdW": [0.68, 1.31, -0.3, 2.2, 4.0], "RPBE": [0.61, 1.27, 0.1, 2.6, 4.3], "bonds_at_the_saddle": "H–H 0.77 Å", "log10_prefactor": 13.7}, {"step": "H2* → H2(g)", "times": "13/2", "rev-vdW-DF2": [0.23, 0.23, 13.0, 13.1, 13.1], "r²SCAN+rVV10": [0.3, 0.3, 12.4, 12.8, 13.1], "optB88-vdW": [0.16, 0.16, 13.0, 13.1, 13.1], "RPBE": [0.02, 0.02, 13.0, 13.1, 13.1], "log10_prefactor": 15.1}]}]}, "competing_reactions": {"fastest_steps_of_each_reactant_and_ligand": {"NbF5*": [{"step": "NbF5* → NbF4* + F*", "values": "as above"}, {"step": "NbF5* → NbF5(g)", "rev-vdW-DF2": [0.71, 0.71, 10.6, 11.8, 12.6], "r²SCAN+rVV10": [1.01, 1.01, 7.4, 9.1, 10.3], "optB88-vdW": [0.78, 0.78, 9.9, 11.1, 12.0], "RPBE": [-0.67, 0.0, 13.0, 13.1, 13.1], "log10_prefactor": 18.0}, {"step": "NbF5* + Si* → NbF4* + SiF*", "rev-vdW-DF2": [-1.01, 0.63, 6.3, 7.4, 8.2], "r²SCAN+rVV10": [-0.95, 0.82, 4.2, 5.7, 6.8], "optB88-vdW": [-0.9, 0.73, 5.1, 6.5, 7.4], "RPBE": [-1.53, 0.64, 6.2, 7.3, 8.2], "bonds_at_the_saddle": "Nb–F 2.02 Å, F–Si 2.27 Å", "log10_prefactor": 12.9}], "SiH3Cl*": [{"step": "SiH3Cl* → SiH2Cl* + H*", "values": "as above"}, {"step": "SiH3Cl* → SiH3* + Cl*", "rev-vdW-DF2": [-0.61, 0.22, 10.1, 10.5, 10.8], "r²SCAN+rVV10": [-0.7, 0.23, 10.0, 10.4, 10.7], "optB88-vdW": [-0.69, 0.28, 9.5, 10.0, 10.4], "RPBE": [-0.53, 0.24, 10.0, 10.4, 10.7], "bonds_at_the_saddle": "Si–Cl 2.53 Å", "log10_prefactor": 12.5}, {"step": "SiH3Cl* → SiH3Cl(g)", "rev-vdW-DF2": [1.0, 1.0, 6.2, 8.0, 9.2], "r²SCAN+rVV10": [1.03, 1.03, 5.9, 7.7, 9.0], "optB88-vdW": [0.84, 0.84, 7.9, 9.4, 10.4], "RPBE": [0.22, 0.22, 13.0, 13.1, 13.1], "log10_prefactor": 16.8}]}, "the_precursor_alone": {"about": "One dose and purge of the precursor on the clean face at 400 °C, in rev-vdW-DF2's simulation.", "gases_given_off_less_taken_up_per_nm2": {"NbF5(g)": -7.3, "SiF4(g)": 6.3, "NbF4(g)": 1.7, "SiF2(g)": 0.047}, "left_on_each_nm2": {"NbF*": 4.5, "F*": 0.35}, "one_of_its_routes": "0.1786 NbSi2(s) + NbF5(g) → 0.03571 Nb5Si3(s) + NbF4(g) + 1/4 SiF4(g)", "steps": [{"step": "NbF5(g) → NbF5*", "values": "as above"}, {"step": "NbF5* → NbF4* + F*", "values": "as above"}, {"step": "NbF4* → NbF4(g)", "rev-vdW-DF2": [2.17, 2.17, -4.8, -0.9, 1.7], "r²SCAN+rVV10": [2.27, 2.27, -5.9, -1.9, 0.9], "optB88-vdW": [2.2, 2.2, -5.1, -1.2, 1.5], "RPBE": [1.26, 1.26, 4.9, 7.0, 8.5], "log10_prefactor": 18.1}, {"step": "5/7 NbSi2(s) → 1/7 Nb5Si3(s) + Si*", "times": "1/4", "values": "as above"}, {"step": "Si* + F* → SiF*", "times": "1/4", "values": "as above"}, {"step": "SiF* + F* → SiF2*", "times": "1/4", "values": "as above"}, {"step": "SiF2* + F* → SiF3*", "times": "1/4", "values": "as above"}, {"step": "SiF3* + F* → SiF4*", "times": "1/4", "values": "as above"}, {"step": "SiF4* → SiF4(g)", "times": "1/4", "values": "as above"}]}, "by_thermodynamics": {"about": "Each reactant's most favourable overall reaction by itself or with the film, whatever its rate, among the calculated solids and this network's gases, by rev-vdW-DF2's free energy at 300 °C.", "NbF5": {"reaction": "1.321 NbSi2(s) + NbF5(g) → 0.4643 Nb5Si3(s) + 5/4 SiF4(g)", "electronic energy, and free energy at 200, 300 and 400 °C with each gas at 1 bar, in eV": {"rev-vdW-DF2": [-1.81, -1.79, -1.79, -1.8], "r²SCAN+rVV10": [-2.28, -2.26, -2.26, -2.26], "optB88-vdW": [-1.94, -1.92, -1.92, -1.92], "RPBE": [-1.56, -1.54, -1.54, -1.54]}, "agreement": "The functionals agree on the sign at 300 °C, where they differ by up to 0.72 eV, or 38% of its mean size."}, "SiH3Cl": {"reaction": "SiH3Cl(g) → 3/4 Si(s) + 1/4 SiCl4(g) + 3/2 H2(g)", "electronic energy, and free energy at 200, 300 and 400 °C with each gas at 1 bar, in eV": {"rev-vdW-DF2": [-0.21, -0.53, -0.59, -0.65], "r²SCAN+rVV10": [-0.18, -0.5, -0.56, -0.62], "optB88-vdW": [-0.17, -0.5, -0.56, -0.62], "RPBE": [-0.01, -0.33, -0.39, -0.45]}, "agreement": "The functionals agree on the sign at 300 °C, where they differ by up to 0.20 eV, or 38% of its mean size."}}, "decomposition_in_the_gas": {"method": "Single points in Gaussian bases in our DFT code, on PBE0-D3(BJ) structures, for the single steps that a search with the learned potential OrbMol-v2 found likeliest. Saddles have transition-state theory's rates, and bonds that break without one a ceiling, from rejoining at every collision. The rates are for 10 Pa of the vapour in 100 Pa of N2, and are forward ones alone, so less is lost where the products rejoin. Surfaces, chains and routes of several steps aren't counted, and can be far faster. Against 5 measured rates of silanes' and aluminium alkyls' eliminations at high pressure, the rates were off by a mean factor of 18.1 in ωB97M-V, 19.8 in PBE0-D3(BJ) and 86.0 in r²SCAN-D4. As free-energy barriers, in ωB97M-V, 8 differences between them of over 0.2 eV (0.68 on average) were 29% off, and 100% had the right sign. So ωB97M-V missed our pass mark (tenfold, with differences under 50% off and 85% right in sign). No transition metal's rate was checked, nor the slowing at low pressure. These rates aren't in the simulation.", "NbF5": {"fastest_at_400_°C": "NbF5 → NbF4 + F", "doubts": ["Some of these results are doubtful; see the notes after them."], "log10 of a ceiling on the calculated channels' forward rate per second at 200, 300 and 400 °C": {"ωB97M-V": [-38.3, -28.5, -21.6], "PBE0-D3(BJ)": [-37.7, -28.0, -21.2], "r²SCAN-D4": [-41.2, -30.9, -23.7], "ωB97M(2)": [-39.0, -29.1, -22.1], "CCSD(T)": [-38.6, -28.7, -21.8]}, "notes_on_the_results": {"doubts": ["The splitting of Nb2F10 or Nb3F15 isn't counted as decomposition. In ωB97M-V, 25.3% of the formula units in 10 Pa are single NbF5 at 100 °C, and 100% at 400 °C. The total lacks their reactions with each other, and the oligomers' own channels."]}}, "SiH3Cl": {"fastest_at_400_°C": "SiH3Cl → SiHCl + H2", "log10 of the calculated channels' forward rate per second at 200, 300 and 400 °C": {"ωB97M-V": [-16.1, -11.2, -7.7], "PBE0-D3(BJ)": [-14.9, -10.2, -6.9], "r²SCAN-D4": [-14.4, -9.8, -6.6], "ωB97M(2)": [-17.2, -12.1, -8.5], "CCSD(T)": [-16.5, -11.5, -8.0]}}}}, "simulated_growth": {"about": "Simulated every 25 °C. Growth is the metal's atoms a nm² in the last cycle, and counts from 0.15. It's unlimited, as in chemical vapour deposition, if it's over 30 or if a dose of the precursor by itself still deposits over a quarter as much after 200 to 1,900 s of it, on the shared steps, which lack any traps or routes that this cycle's add. That deposit may then still be changing, by tenfold or more. What one reactant deposits otherwise is named at about that share, and etching is a net loss of the metal. Such rates assume an endless supply of gas. Self-limited growth needn't be saturated, since the cycle may clear the residues that stop a reactant by itself. A window is where growth is self-limited, the metal's share of the deposit is within 9 at.% of the film's, the precursor doesn't go on depositing with its residues, and no foreign solid is named. One is named only if it's favoured at the end of every dose (in unlimited growth, of the precursor's), among the elements and the incomplete set of compounds, nearly all binary, that were calculated. The face also has to hold over one atom a nm² of each of its foreign elements, even if only in whole ligands, so a solid may be favoured within a window too. Of several, the one that gains most for each of its atoms is named, though another may be more stable. Where the cycles swing, and no solid passes that test in all of them, one that passes it in over half of them is named. All four functionals put every checked deposition from a halide, a carbonyl or RuO4 too far uphill, by about half of its enthalpy's mean size, so a lack of growth, or etching, may be false even where they agree.", "doubt": "At 125 °C in optB88-vdW the cycles don't settle, but swing, and their mean is given. Such swings need the model's uniform layer, and may not be real. In rev-vdW-DF2 at 150 to 400 °C a dose converts or removes nearly all of the main solid in the one layer within reach, so with a deeper reach it might go on. Near or below the simulated amounts of Cl*, H* and Si*, DFT's layers rebuild the face or react, so their saturation is unsure, and a real face may go on reacting.", "rev-vdW-DF2": {"outcomes": {"50 °C": "no growth of NbSi2, with solid Nb3Cl7 favoured", "75 °C": "self-limited growth, off the film's composition, with solid Nb3Cl7 favoured", "100 to 125 °C": "self-limited growth", "150 to 650 °C": "self-limited growth; a dose converts or removes nearly all of the main solid within reach, so the amounts may depend on that assumed depth"}, "°C": [100, 150, 200, 250, 300, 350, 400], "Nb in a cycle": [2.8, 9.8, 12, 14, 14, 14, 13], "Si in a cycle": [4.7, 20, 24, 27, 28, 28, 26], "Nb from the precursor alone": [-0.011, -0.01, -0.03, -0.033, -0.031, -0.061, "etches all within reach"], "still_changing_in_the_last_cycle": "50 °C", "earlier_cycles_that_did_grow_where_the_last_doesn't,_if_ten_or_more": {"50 °C": 30}, "at_50_°C_where_the_cycles_give_no_growth": {"left_on_each_nm2": {"H*": 12, "NbF*": 4.7, "Cl*": 2.4, "NbCl3*": 1.9}, "most_limiting_step": "2 H* → H2*, in the dose and purge of SiH3Cl. Its barrier on the bare face is 1.35 eV. Made ten times faster both ways, it raises the growth a few cycles later from 0.0092 to 0.27, the most of 30 tried that pile up no residue. Over the last 20 of 200 more cycles the mean growth is 0.26 with that haste, and 0.028 without."}}, "r²SCAN+rVV10": {"outcomes": {"50 to 75 °C": "no growth of NbSi2, with solid Nb3Cl8 favoured", "100 °C": "no growth of NbSi2, with solid Nb3Cl7 favoured", "125 to 150 °C": "self-limited growth, off the film's composition", "200 to 550 °C": "self-limited growth; a dose converts or removes nearly all of the main solid within reach, so the amounts may depend on that assumed depth", "575 to 650 °C": "etching; a dose converts or removes nearly all of the main solid within reach, so the amounts may depend on that assumed depth"}, "°C": [100, 150, 200, 250, 300, 350, 400], "Nb in a cycle": [0.0092, 3.5, 9.9, 12, 13, 14, 14], "Si in a cycle": [0.0055, 4.8, 20, 23, 26, 28, 27], "Nb from the precursor alone": [0, -0.068, -0.03, -0.043, -0.099, "etches all within reach", "etches all within reach"], "still_changing_in_the_last_cycle": "100 °C", "at_100_°C_where_the_cycles_give_no_growth": {"left_on_each_nm2": {"H*": 7.9, "NbF*": 4.8, "NbCl3*": 3.0, "Nb*": 0.37}, "most_limiting_step": "SiH2Cl* → SiH2* + Cl*, in the dose and purge of SiH3Cl. Its barrier on the bare face is 0.30 eV. Made ten times faster both ways, it raises the growth a few cycles later from 0.0092 to 0.082, the most of 31 tried that pile up no residue. Over the last 20 of 200 more cycles the mean growth is 0.039 with that haste, and 0.0068 without."}}, "optB88-vdW": {"outcomes": {"50 °C": "no growth of NbSi2, with solid Nb3Cl7 favoured", "75 °C": "no growth of NbSi2", "100 °C": "self-limited growth, off the film's composition, with solid Nb3Cl8 favoured", "150 to 625 °C": "self-limited growth; a dose converts or removes nearly all of the main solid within reach, so the amounts may depend on that assumed depth", "650 °C": "no growth of NbSi2; a dose converts or removes nearly all of the main solid within reach, so the amounts may depend on that assumed depth"}, "°C": [100, 150, 200, 250, 300, 350, 400], "Nb in a cycle": [2.0, 9.0, 12, 13, 14, 14, 13], "Si in a cycle": [1.2, 18, 23, 27, 28, 28, 26], "Nb from the precursor alone": [-0.0051, -0.05, -0.052, -0.032, -0.051, "etches all within reach", "etches all within reach"], "where_the_layer_swings_from_cycle_to_cycle_so_that_the_last_ones'_mean_is_given": "125 °C", "at_75_°C_where_the_cycles_give_no_growth": {"left_on_each_nm2": {"H*": 5.7, "NbF*": 4.3, "NbCl3*": 2.8, "Cl*": 0.47}, "most_limiting_step": "2 H* → H2*, in the dose and purge of SiH3Cl. Its barrier on the bare face is 1.31 eV. Made ten times faster both ways, it raises the growth a few cycles later from 0.13 to 0.95, the most of 25 tried that pile up no residue. Over the last 20 of 200 more cycles the mean growth is 1.6 with that haste, and 0.13 without."}}, "RPBE": {"outcomes": {"50 to 650 °C": "no growth of NbSi2"}, "°C": [100, 150, 200, 250, 300, 350, 400], "Nb in a cycle": [0, 0, 0, 0, 0, 0, 0], "Si in a cycle": [0, 0, 0, 0, 0, 0, 0], "Nb from the precursor alone": [0, 0, 0, 0, 0, 0, 0], "at_400_°C_where_the_cycles_give_no_growth": {"left_on_each_nm2": {"Si*": 16}, "most_limiting_step": "NbF4* → NbF3* + F*, in the dose and purge of NbF5. Its barrier on the bare face is 0.63 eV. Made ten times faster both ways, it raises the growth a few cycles later from 1.3e-06 to 6.1e-06, the most of 20 tried that pile up no residue. Over the last 20 of 200 more cycles the mean growth is 6.1e-06 with that haste, and 1.3e-06 without."}}, "rev-vdW-DF2, if every adsorbate crowds every other": {"50 °C": "no growth of NbSi2, with solid Nb3Cl8 favoured", "75 to 100 °C": "no growth of NbSi2", "225 to 500 °C": "self-limited growth; a dose converts or removes nearly all of the main solid within reach, so the amounts may depend on that assumed depth", "525 to 650 °C": "no growth of NbSi2"}, "rev-vdW-DF2, if a metal atom can join or leave the film with one halogen, as at a kink": {"50 °C": "no growth of NbSi2, with solid Nb3Cl7 favoured", "75 to 100 °C": "self-limited growth, off the film's composition", "150 to 650 °C": "self-limited growth; a dose converts or removes nearly all of the main solid within reach, so the amounts may depend on that assumed depth"}}, "one_simulated_cycle": {"about": "Cycle 4 of rev-vdW-DF2's simulation at 250 °C, on each nm². Only the largest amounts are given.", "doses": [{"dose": "NbF5", "gases_given_off_less_taken_up": {"SiF4(g)": 16, "NbF5(g)": -14, "SiHF3(g)": 0.17, "SiF2(g)": 0.022}, "left_after_its_purge": {"F*": 3.3, "NbF*": 1.9}, "change_in_solids": {"NbSi2(s)": -5.0, "Nb5Si3(s)": 3.3, "Nb3Si2(s)": 0.042}}, {"dose": "SiH3Cl", "gases_given_off_less_taken_up": {"SiH3Cl(g)": -850, "SiH2Cl2(g)": 420, "SiH4(g)": 380, "H2(g)": 94, "SiCl2(g)": 5.5, "SiH3F(g)": 1.6, "SiH2F2(g)": 0.8}, "left_after_its_purge": {"Si*": 16, "H*": 0.17}, "change_in_solids": {"NbSi2(s)": 18, "Nb5Si3(s)": -3.3, "Nb3Si2(s)": -0.042}}]}, "simulated_window_up_to_400_°C": {"rev-vdW-DF2": "100 to 400 °C", "r²SCAN+rVV10": "175 to 400 °C", "optB88-vdW": "125 to 400 °C", "RPBE": "none", "agreement": "The functionals disagree on whether there is one.", "rev-vdW-DF2, if every adsorbate crowds every other": "125 to 400 °C", "rev-vdW-DF2, if a metal atom can join or leave the film with one halogen, as at a kink": "125 to 400 °C", "self-limited growth, without the window's other conditions": {"rev-vdW-DF2": "75 to 400 °C", "r²SCAN+rVV10": "125 to 400 °C", "optB88-vdW": "100 to 400 °C", "RPBE": "none"}}}